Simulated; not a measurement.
{"formula": "CuZnF5", "space_group": "P2_1/c", "property": "band gap", "method": {"name": "HSE06, without phonons or spin–orbit coupling", "program": "dft", "known_error": "In our tests on 44 magnetic insulators of 3d metals, HSE06 missed the measured gap, mostly an edge of absorption, by 0.7 eV on average, and was usually too wide."}, "notes": ["Excitations within a partly filled d shell can absorb light far below this gap.", "Coordinates of k are in the reciprocal axes of the conventional cell.", "The remaining notes are on the crystal's structure and ground state.", "r²SCAN can choose the wrong magnetic order, or give one to a crystal that really has none."], "values": {"band_gap_eV": 3.43, "gap_type": "indirect, but nearly direct", "valence_top_at": "zone-boundary point k = (0, 0, 0.5)", "conduction_bottom_at": "zone-boundary point k = (0.5, 0, −0.5)", "least_direct_gap_eV": 3.45, "least_direct_gap_at": "zone-boundary point k = (0, 0, 0.5)"}, "structure": {"cell": {"a": 5.01, "b": 9.583, "c": 7.162, "beta": 110.31}, "sites": [["Cu", "4e", 0.089, 0.2446, 0.4035], ["Zn", "4e", 0.4827, 0.0088, 0.7409], ["F", "4e", 0.1327, 0.5873, 0.2008], ["F", "4e", 0.1133, 0.1935, 0.6612], ["F", "4e", 0.2391, 0.6491, 0.6446], ["F", "4e", 0.3327, 0.1044, 0.01], ["F", "4e", 0.4032, 0.1187, 0.4522]], "relaxed_in": "r²SCAN", "starting_structure": "a calculated one from the Materials Project"}, "ground_state": {"method": "r²SCAN", "program": "dft", "energy_above_hull_meV_per_atom": 42, "band_gap_eV": 1.45, "magnetic_order": "antiferromagnetic"}, "run_times": {"this_property": ["HSE06 single point with band energies (28 atoms, 24 k-points, bands at 7 k-points, spin-polarised): 78 s on 16 vCPUs (AMD EPYC)."]}}